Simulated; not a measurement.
{"formula": "Y4GeSe3", "space_group": "I4/mmm", "property": "electric field gradients and quadrupole couplings", "method": {"name": "r²SCAN", "program": "dft", "known_error": "In our tests on 74 crystals, 83 quadrupole couplings of various elements lay typically 10% from the measured ones, and within 25% four times in five, though small ones can be far off."}, "notes": ["The gradients are for atoms at rest. Vzz is the tensor's principal value of largest size. A coupling is the size of eQVzz/h, for the isotope's tabulated quadrupole moment Q (Stone, IAEA, INDC(NDS)-0833, 2021). A site's number counts its element's sites in the structure's order."], "caution": "Some of these results are doubtful; see the notes after them.", "structure": {"cell": {"a": 5.786, "c": 11.654}, "sites": [["Y", "4c", 0, 0.5, 0], ["Y", "4e", 0, 0, 0.2416], ["Ge", "2a", 0, 0, 0], ["Se", "2b", 0, 0, 0.5], ["Se", "4d", 0, 0.5, 0.25]], "relaxed_in": "r²SCAN", "starting_structure": "a calculated one from the Alexandria database"}, "values": {"sites": {"Y1": {"Vzz_1e21_V_per_m2": -8.04, "asymmetry": 0.11}, "Y2": {"Vzz_1e21_V_per_m2": -3.34, "asymmetry": 0.0}, "Ge": {"Vzz_1e21_V_per_m2": -2.91, "asymmetry": 0.0, "Vzz_axis": "along c (towards a neighbouring Y)", "isotope": "73Ge", "quadrupole_coupling_size_MHz": 13.8, "highest_NQR_line_MHz": 2.3}, "Se1": {"Vzz_1e21_V_per_m2": 4.48, "asymmetry": 0.0}, "Se2": {"Vzz_1e21_V_per_m2": -0.78, "asymmetry": 0.0}}}, "ground_state": {"method": "r²SCAN", "program": "dft", "energy_above_hull_meV_per_atom": 0, "magnetic_order": "none"}, "notes_on_the_results": {"notes": ["By Löwdin's projections, Ge's p orbital along the axis of Vzz holds 1.17 electrons, and the two across it 1.14 each on average. These counts move charge from anions to cations, so they compare only between sites with like neighbours, and to about 0.03 electron. In our tests an imbalance of under 0.2 electron followed the gradient poorly.", "At Y1, Y2, Se1 and Se2, a coarser mesh of k-points may change the gradient by up to a quarter, or by 0.04 × 10²¹ V/m² where it is small."]}, "run_times": {"this_property": ["r²SCAN single point with electric field gradients (8 atoms, 2,025 k-points): 12 s on 16 vCPUs (AMD EPYC).", "r²SCAN single point with electric field gradients (8 atoms, 972 k-points): 23 s on 4 vCPUs (AMD EPYC).", "r²SCAN single point (8 atoms, 432 k-points): 19 s on 4 vCPUs (AMD EPYC).", "Together these used 6.0 vCPU-minutes."]}}